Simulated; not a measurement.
{"step": "Al(C2H5)2(hfac)* → Al(C2H5)2* + hfac*", "abbreviations": {"hfac": "hexafluoroacetylacetonate, C5HO2F6"}, "face": "θ-CuAl₂(101)", "about": "Part of a network of reactions for the thermal atomic layer deposition of CuAl2 on itself. The slab was cut from the crystal at rev-vdW-DF2's lattice (a = 6.044, c = 4.870 Å), and is 6.3 Å thick, with its lowest 42% of atoms held and Al and Cu outermost. In rev-vdW-DF2 its surface energy is 20% above that of the lowest face that was tried, (001), at chemical potentials midway between those of the film's equilibria with its two neighbouring solids. In rev-vdW-DF2's tests of this slab with Cl, CO and an adatom, a finer k-mesh than the energies' moved an energy of adsorption by up to 0.03 eV (2.5%), a wider cell (where the site was the same) by 0.01 eV (1.1%), and more held layers by 0.11 eV (10.4%), where the percentages are of those energies' mean size. By rev-vdW-DF2's static energies this ending would take up more Al even at the film's Al-poor limit, so a lone fragment here binds to a face that would probably be partly covered. The film is taken to be this form of the crystal, though it may grow in another, or be amorphous.", "method": "Plane-wave PAW DFT in our DFT code. rev-vdW-DF2 made the structures and vibrations, from starts that learned potentials proposed, and r²SCAN+rVV10, optB88-vdW and RPBE are single points on those structures. optB88-vdW is close kin to rev-vdW-DF2, so their agreement shows little, and RPBE has no dispersion, so it binds large fragments too weakly. A star marks what is adsorbed. Each fragment is alone in its cell on a clean face, where a film that grows is crowded and rough. Energies are electronic, with no zero-point energy unless they say so. The slab is Al64Cu32, with its lowest 40 atoms held, in a cell of 1.88 nm² by 25 Å, with a dipole correction. Its k-mesh is 2×2 shifted for structures and 2×2 shifted for energies, which are extrapolated from a Gaussian smearing of 0.2 eV. Each energy had a search for lower electronic states. rev-vdW-DF2's also tested for a magnet, and the other methods have spin only where it found one. Wavenumbers are with the slab held still, so by the reduced mass the stretch of a bond to one of its atoms is too low, by up to about half where that atom is much the lighter. Reactants and products are each at their lowest found, and apart, from runs that aren't among those timed here. Free molecules and solids were relaxed in rev-vdW-DF2 too, in cells and meshes of their own, and each method has one cutoff for them and the slab. Atoms count as bonded within 1.22 times the sum of their covalent radii plus 0.1 Å, and hollows of different stacking aren't told apart.", "search": "The learned potential PET-MAD began 32 scans, and refined the lowest, which it also tried at 24 other places. Another learned potential climbed from 32 copies of the lowest tops. DFT tried 2 of the lowest paths, and a lower one may exist. Moves between sites and conformers are taken to be faster than the step. One calculator jumped between all these structures, which is the likely cause of any warning on its trajectory's energy.", "known_errors": ["Against 15 barriers of small molecules on Ru, Rh, Ir and NiAl, derived from measurements (three are those of functionals that match molecular beams, one of them RPBE), the mean absolute error was 0.41 eV (46% of the mean size) in rev-vdW-DF2, 0.50 (55%) in r²SCAN+rVV10, 0.35 (39%) in optB88-vdW and 0.16 (18%) in RPBE. On average rev-vdW-DF2 put the 7 from the gas 0.56 eV (77%) too low, the 5 splittings on the surface 0.29 eV (31%) too low and the 3 recombinations 0.28 eV (22%) too high. In rev-vdW-DF2, 29 differences between them of over 0.2 eV (0.87 on average) were 58% off, and 86% had the right sign. So rev-vdW-DF2 missed our pass mark (0.2 eV and 25%, with differences under 50% off and 85% right in sign). RPBE met it. Trends between faces are barely tested. No measured case had a halogen, a precursor or a large ligand, or was on Mo or a silicide.", "In all 26 whole reactions that were checked against tabulated enthalpies (of metal halides, carbonyls and RuO₄), all four methods put the way from the gaseous precursor to the film too far uphill, by a mean 1.6 to 1.9 eV a molecule (47% to 57% of the mean size). Their spread doesn't show this error, and how it's shared among the steps is unknown.", "A random 162 steps were searched again on PET-MAD alone, about three times as hard and from another seed. In rev-vdW-DF2 its top was over 0.1 eV lower (about 14% of a typical barrier) in 24, and that much higher in 11. Only 10 of the lower ones were converged saddles that lead to the products, and those were at most 0.5 eV lower.", "As a test of the program alone, VASP made r²SCAN+rVV10 single points on the same structures for 1099 steps of smaller fragments without spin. Its barriers differed from our DFT code's by a mean 0.004 eV (0.6% of their mean size), and by at most 0.03."], "outcome": "On the lowest proposed path DFT couldn't converge this step's saddle, so the barrier is only an estimate, which may be too high or too low. The top is no stationary point: DFT relaxed it with its reacting coordinates held where PET-MAD's path was highest, and with springs on any other bond within the adsorbate that was about to part. Its distances from the slab were held too, as a first relaxation slid away from that point or was otherwise unsound. ", "reaction_energy_eV": {"rev-vdW-DF2": 0.64, "r²SCAN+rVV10": 0.64, "optB88-vdW": 0.68, "RPBE": 0.71, "range": "0.07 eV, 10% of their mean size (0.04 eV without RPBE)", "signs": "agree"}, "in_rev-vdW-DF2": {"apart": {"Al(C2H5)2(hfac)*": "O to 1 Al (×2); C to 1 Cu", "Al(C2H5)2*": "Al to 1 Al and 1 Cu", "hfac*": "O to 1 Al; C to 1 Cu; C to 1 Al; O to 2 Al; F to 1 Al"}, "at_the_top": {"bonds_to_the_slab_Å": {"Al1–Cu(s)": [2.94], "Al1–Al(s)": [2.97, 3.09], "O16–Al(s)": [1.8], "C17–Cu(s)": [2.23], "C18–Cu(s)": [2.35], "C20–Al(s)": [2.16], "O21–Al(s)": [1.87]}, "own_bonds_Å": {"Al1–C2": 1.98, "C2–C5": 1.55, "Al1–C9": 2.0, "C9–C12": 1.53, "O16–C17": 1.35, "C17–C18": 1.38, "C18–C20": 1.47, "Al1–O21": 1.94, "C20–O21": 1.45, "C20–C22": 1.52, "C22–F23": 1.36, "C22–F24": 1.36, "C22–F25": 1.36, "C17–C26": 1.52, "C26–F27": 1.36, "C26–F28": 1.35, "C26–F29": 1.36}, "bader_charge_e": -1.92, "bader_charges_e": {"Al1": 2.1, "C2": -0.65, "C5": 0.03, "C9": -0.64, "C12": 0.02, "O16": -1.32, "C17": 0.52, "C18": -0.09, "C20": 0.03, "O21": -1.43, "C22": 1.7, "F23": -0.64, "F24": -0.65, "F25": -0.62, "C26": 1.73, "F27": -0.62, "F28": -0.64, "F29": -0.65}, "work_function_eV": {"clean": 4.58, "with_it": 4.73}, "d_band_centre_of_the_bonded_atoms_when_clean_eV": -3.3, "largest_move_of_a_slab_atom_Å": 0.34, "wavenumbers_cm-1": "31 42 48 53 58 69 70 74 80 91 95 106 110 125 132 142 152 185 194 207 219 237 263 275 304 313 336 349 404 434 440 458 501 513 524 549 572 583 598 603 610 621 682 737 765 826 864 882 903 927 932 936 958 985 1009 1046 1058 1075 1096 1137 1141 1163 1169 1200 1212 1228 1322 1346 1358 1364 1391 1418 1439 1446 1457 1524 2872 2889 2904 2928 2936 2945 2948 2974 2981 2999 3073"}}, "notes": ["Whatever has over nine atoms other than H is in a wider cell than the rest. Each energy is taken against its own cell's clean slab.", "In RPBE the reactant lies above the free molecule at this structure, so that method's rates here mean little.", "No barrier was sought between the gas and its adsorbed state."], "notes_on_the_results": {"doubts": ["hfac* moves an atom of the slab by 0.81 Å, so it doesn't simply lie on the face as that was cut."]}, "run_times": ["a search for a fragment's poses with the learned potential PET-MAD (125 atoms): 1,508 s on 16 vCPUs (AMD EPYC).", "a search for a step's saddles with the learned potential PET-MAD (125 atoms): 3,470 s on 16 vCPUs (AMD EPYC).", "rev-vdW-DF2 search for a saddle and its ends in our DFT code, with the learned potential PET-MAD choosing the steps (125 atoms): 12,265 s on 16 vCPUs (Intel Xeon).", "rev-vdW-DF2 relaxation of a slab in our DFT code (96 atoms): 142 s on 16 vCPUs (Intel Xeon).", "rev-vdW-DF2 single point on a slab in our DFT code, with a search for lower electronic states, 3 runs (96 to 125 atoms): 40 to 200 s each on 16 vCPUs (AMD EPYC, Intel Xeon).", "r²SCAN+rVV10 single point on a slab in our DFT code, with a search for lower electronic states, 2 runs (96 to 125 atoms): 136 to 187 s each on 16 vCPUs (Intel Xeon).", "optB88-vdW single point on a slab in our DFT code, with a search for lower electronic states, 2 runs (96 to 125 atoms): 31 to 64 s each on 16 vCPUs (AMD EPYC).", "RPBE single point on a slab in our DFT code, with a search for lower electronic states, 2 runs (96 to 125 atoms): 27 to 37 s each on 16 vCPUs (AMD EPYC).", "searches for saddles and their ends with a learned potential, and not DFT (125 atoms): 35 s on one shared H100.", "rev-vdW-DF2 relaxation of a held top in our DFT code, with the learned potential PET-MAD choosing the steps (125 atoms): 277 s on 16 vCPUs (Intel Xeon).", "rev-vdW-DF2 force constants of an adsorbate by finite differences in our DFT code, 5 runs (125 atoms): 746 to 1,306 s each on 16 vCPUs (AMD EPYC, Intel Xeon)."]}